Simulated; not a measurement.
{"formula": "Ba2MgAg3Bi4", "space_group": "P-4m2", "property": "electron–phonon coupling and superconductivity", "method": {"name": "An attempt at harmonic phonons and their coupling to the electrons by linear response in r²SCAN, without spin–orbit coupling", "program": "dft", "known_error": "In our tests, several metals that have been made had an imaginary phonon in PBEsol, and of the 48 that didn't, three had one in r²SCAN."}, "notes": ["The second relaxation and the linear response have no dispersion forces."], "values": {"electron_phonon_coupling_lambda": null, "superconducting_temperature_K": null}, "structure": {"cell": {"a": 4.925, "c": 12.104}, "sites": [["Ba", "2g", 0, 0.5, 0.2562], ["Mg", "1a", 0, 0, 0], ["Ag", "1b", 0.5, 0.5, 0], ["Ag", "2g", 0, 0.5, 0.6326], ["Bi", "1c", 0.5, 0.5, 0.5], ["Bi", "1d", 0, 0, 0.5], ["Bi", "2g", 0, 0.5, 0.8641]], "relaxed_in": "r²SCAN+rVV10", "starting_structure": "a calculated one from the Alexandria database"}, "ground_state": {"method": "r²SCAN+rVV10", "program": "dft", "energy_above_hull_meV_per_atom": 23, "magnetic_order": "none"}, "notes_on_the_results": {"notes": ["No value is given. In r²SCAN it has an imaginary harmonic phonon, of 1.0i meV at Γ, which is small enough to be an error of the meshes or the functional. Over the two modes of that frequency, Ag has 44% of the atoms' mean square displacement, Bi 38% and Mg 15%. That displacement is 100% in the plane of a and b. Of the mean square motion between Ag and its nearest neighbours (Bi), 2% is along the bonds and the rest across them. There were 2 runs, in which the phonons' mesh, the k-points and the Fermi surface's mesh stood for supercells of the following widths. At 12, 37 and 98 Å, a calculated phonon was imaginary, at 1.0i meV. At 12, 49 and 98 Å, the same happened. For the linear response, the crystal was first relaxed again in r²SCAN, where its volume is 2.1% larger. Spin–orbit coupling is left out, which may matter with Bi."]}, "run_times": {"this_property": ["r²SCAN single point, 2 runs (10 atoms): 6 s (32 k-points) and 21 s (294 k-points) on 4 vCPUs (Intel Xeon 6975P-C).", "r²SCAN relaxation (10 atoms, 128 k-points, 5 steps): 19 s on 4 vCPUs (AMD EPYC 9R45).", "r²SCAN DFPT electron–phonon coupling with its ground state, Boltzmann resistivity and Eliashberg equations, completed despite an imaginary phonon, 2 runs (10 atoms, 9-point q-mesh, 4,608-point fine k- and q-mesh): 19 min (243 k-points) and 22 min (576 k-points) on 60 vCPUs (Intel Xeon).", "Together these used 41 vCPU-hours."]}}